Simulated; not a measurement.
{"material": "amorphous Mg₀.₆Ta₀.₄O₁.₆ on GaN", "family": "amorphous insulators on GaN and silicon carbide", "design": {"channel": "GaN", "host": "Mg", "guest": "Ta", "share": 0.4, "nitrogen": 0}, "what": "one periodic stack of amorphous Mg₀.₆Ta₀.₄O₁.₆ and GaN(0001), with two interfaces", "formula": "Ga120Mg27Ta18H18N120O81", "method": "Quenched from the melt with the learned potential PET-MAD, and partly relaxed in r²SCAN with the channel's inner planes held. The barriers use this stack's line-up, HSE06 edges for the channel, and dielectric-dependent PBE0 edges for the vibrating glass. The channel is two mirrored halves, whose backs are capped with hydrogen and face each other across a gap.", "check_against_measurements": {"summary": "Barriers for holes were compared with 18 photoemission values from three groups, mostly of simple oxides on GaN. A change of insulator within one group's values was 0.63 eV off, against 1.03 eV for predicting no change, but among the metal oxides alone it was hardly better than predicting no change. Barriers for electrons failed the same check (1.6 eV off, no better than no change), and oxynitrides, the interface's own dipole and the other properties are unchecked.", "properties": {"barrier for holes": {"bar": "missed, with an error in a change of 0.63 eV, where 0.5 was allowed and predicting no change gives 1.03", "least_change_taken_as_resolved": "0.65 eV"}}, "failed": {"barrier for electrons": "an error in a change of 1.63 eV, against a bar of 0.50 and 1.60 for predicting no change"}}, "known_limit": "Against 12 measured cases on GaN and SiC, ten of this method's conduction edges were within about 0.8 eV, as often high as low. MgO's was about 3 eV too low, and that of an oxide of Al and Ti 1.5 eV too high. So a change in the barrier for electrons between insulators was no better than predicting none.", "caveats": ["By our own rule, a cell is partly crystallised if its cations' strongest Bragg peak is over half a perfect crystal's. Glassy ones have 0.15 to 0.4 of it, and some lie between.", "The hybrid's gaps of these glasses can miss those of real films by about 2 eV either way. Silica's is 9.9 eV against a measured 8.9 (Afanas'ev and Stesmans, 2000), and MgO's barriers on GaN are 2.3 eV for holes and 0.1 for electrons, against a measured 1.2 and 2.8 (Supardan and colleagues, 2019)."], "why_null": "On GaN, this method put the conduction edge about 3 eV too low for MgO, and 1.5 eV too high for an oxide of Al and Ti, so it gives no barrier for electrons for insulators like those.", "against_photoemission": "This very pair wasn't compared. In the check's MgO on GaN, the insulator's conduction edge over the channel's valence edge is 2.91 eV below one group's measured value, and the barrier for holes is 1.12 eV above one group's measured value. This design may miss by another amount.", "quench_ps": 13.8, "partly_crystallised": false, "strongest_bragg_peak_of_the_cations": 0.354, "barriers_ev": {"electrons": null, "holes": 1.486}, "r2scan_gap_at_one_k_point_ev": 2.418, "largest_force_left_ev_angstrom": 0.104, "structure_from_learned_potential": {"lattice_angstrom": [[9.567, 5.524, 0.0], [-9.567, 5.524, 0.0], [0.0, 0.0, 46.163]], "sites_fractional": [["Ga", 0.9949, 0.4958, 0.6058], ["Ga", 0.1584, 0.8314, 0.6055], ["Ga", 0.9953, 0.9965, 0.6107], ["Ga", 0.1596, 0.3287, 0.6068], ["Ga", 0.329, 0.6619, 0.6055], ["Ga", 0.3262, 0.1647, 0.6102], ["Ga", 0.4908, 0.4913, 0.6077], ["Ga", 0.6639, 0.8294, 0.6069], ["Ga", 0.4937, 0.9976, 0.606], ["Ga", 0.6589, 0.3335, 0.6105], ["Ga", 0.8294, 0.6642, 0.6089], ["Ga", 0.8281, 0.1629, 0.6065], ["N", 0.1631, 0.6649, 0.5935], ["N", 0.3269, 0.9984, 0.5939], ["N", 0.1599, 0.1627, 0.5944], ["N", 0.3268, 0.4958, 0.5934], ["N", 0.4969, 0.8304, 0.5938], ["N", 0.4931, 0.3275, 0.5938], ["N", 0.6607, 0.6607, 0.5944], ["N", 0.8296, 0.9963, 0.5943], ["N", 0.6609, 0.1659, 0.5951], ["N", 0.828, 0.4974, 0.5942], ["N", 0.9928, 0.8303, 0.5939], ["N", 0.9949, 0.3296, 0.5926], ["Ga", 0.166, 0.6664, 0.551], ["Ga", 0.3324, 0.0009, 0.5515], ["Ga", 0.166, 0.1656, 0.5522], ["Ga", 0.3328, 0.4989, 0.5511], ["Ga", 0.5003, 0.8332, 0.5512], ["Ga", 0.4991, 0.332, 0.552], ["Ga", 0.6661, 0.6654, 0.5519], ["Ga", 0.834, 0.9996, 0.5518], ["Ga", 0.6663, 0.1678, 0.552], ["Ga", 0.8317, 0.4995, 0.552], ["Ga", 0.9982, 0.8331, 0.5517], ["Ga", 0.9999, 0.3329, 0.5509], ["N", 0.0, 0.5, 0.5377], ["N", 0.1667, 0.8333, 0.5377], ["N", 0.0, 0.0, 0.5377], ["N", 0.1667, 0.3333, 0.5377], ["N", 0.3333, 0.6667, 0.5377], ["N", 0.3333, 0.1667, 0.5377], ["N", 0.5, 0.5, 0.5377], ["N", 0.6667, 0.8333, 0.5377], ["N", 0.5, 0.0, 0.5377], ["N", 0.6667, 0.3333, 0.5377], ["N", 0.8333, 0.6667, 0.5377], ["N", 0.8333, 0.1667, 0.5377], ["Ga", 0.0, 0.5, 0.4953], ["Ga", 0.1667, 0.8333, 0.4953], ["Ga", 0.0, 0.0, 0.4953], ["Ga", 0.1667, 0.3333, 0.4953], ["Ga", 0.3333, 0.6667, 0.4953], ["Ga", 0.3333, 0.1667, 0.4953], ["Ga", 0.5, 0.5, 0.4953], ["Ga", 0.6667, 0.8333, 0.4953], ["Ga", 0.5, 0.0, 0.4953], ["Ga", 0.6667, 0.3333, 0.4953], ["Ga", 0.8333, 0.6667, 0.4953], ["Ga", 0.8333, 0.1667, 0.4953], ["N", 0.1667, 0.6667, 0.4814], ["N", 0.3333, 1.0, 0.4814], ["N", 0.1667, 0.1667, 0.4814], ["N", 0.3333, 0.5, 0.4814], ["N", 0.5, 0.8333, 0.4814], ["N", 0.5, 0.3333, 0.4814], ["N", 0.6667, 0.6667, 0.4814], ["N", 0.8333, 1.0, 0.4814], ["N", 0.6667, 0.1667, 0.4814], ["N", 0.8333, 0.5, 0.4814], ["N", 0.0, 0.8333, 0.4814], ["N", 1.0, 0.3333, 0.4814], ["Ga", 0.1667, 0.6667, 0.439], ["Ga", 0.3333, 1.0, 0.439], ["Ga", 0.1667, 0.1667, 0.439], ["Ga", 0.3333, 0.5, 0.439], ["Ga", 0.5, 0.8333, 0.439], ["Ga", 0.5, 0.3333, 0.439], ["Ga", 0.6667, 0.6667, 0.439], ["Ga", 0.8333, 1.0, 0.439], ["Ga", 0.6667, 0.1667, 0.439], ["Ga", 0.8333, 0.5, 0.439], ["Ga", 0.0, 0.8333, 0.439], ["Ga", 1.0, 0.3333, 0.439], ["N", 0.0, 0.5, 0.4251], ["N", 0.1667, 0.8333, 0.4251], ["N", 0.0, 0.0, 0.4251], ["N", 0.1667, 0.3333, 0.4251], ["N", 0.3333, 0.6667, 0.4251], ["N", 0.3333, 0.1667, 0.4251], ["N", 0.5, 0.5, 0.4251], ["N", 0.6667, 0.8333, 0.4251], ["N", 0.5, 0.0, 0.4251], ["N", 0.6667, 0.3333, 0.4251], ["N", 0.8333, 0.6667, 0.4251], ["N", 0.8333, 0.1667, 0.4251], ["Ga", 0.0, 0.5, 0.3827], ["Ga", 0.1667, 0.8333, 0.3827], ["Ga", 0.0, 0.0, 0.3827], ["Ga", 0.1667, 0.3333, 0.3827], ["Ga", 0.3333, 0.6667, 0.3827], ["Ga", 0.3333, 0.1667, 0.3827], ["Ga", 0.5, 0.5, 0.3827], ["Ga", 0.6667, 0.8333, 0.3827], ["Ga", 0.5, 0.0, 0.3827], ["Ga", 0.6667, 0.3333, 0.3827], ["Ga", 0.8333, 0.6667, 0.3827], ["Ga", 0.8333, 0.1667, 0.3827], ["N", 0.1667, 0.6667, 0.3689], ["N", 0.3333, 1.0, 0.3689], ["N", 0.1667, 0.1667, 0.3689], ["N", 0.3333, 0.5, 0.3689], ["N", 0.5, 0.8333, 0.3689], ["N", 0.5, 0.3333, 0.3689], ["N", 0.6667, 0.6667, 0.3689], ["N", 0.8333, 1.0, 0.3689], ["N", 0.6667, 0.1667, 0.3689], ["N", 0.8333, 0.5, 0.3689], ["N", 0.0, 0.8333, 0.3689], ["N", 1.0, 0.3333, 0.3689], ["H", 0.3333, 1.0, 0.3468], ["H", 0.1667, 0.1667, 0.3468], ["H", 0.3333, 0.5, 0.3468], ["H", 0.5, 0.8333, 0.3468], ["H", 0.6667, 0.6667, 0.3468], ["H", 0.6667, 0.1667, 0.3468], ["H", 0.8333, 0.5, 0.3468], ["H", 0.0, 0.8333, 0.3468], ["H", 1.0, 0.3333, 0.3468], ["Ga", 0.0015, 0.4977, 0.0018], ["Ga", 0.1678, 0.8325, 0.0013], ["Ga", 0.0023, 0.9966, 0.9987], ["Ga", 0.1682, 0.3329, 0.0021], ["Ga", 0.3377, 0.6663, 0.9996], ["Ga", 0.3362, 0.1649, 0.9992], ["Ga", 0.5022, 0.4984, 0.0014], ["Ga", 0.6687, 0.8309, 0.0004], ["Ga", 0.5017, 0.9969, 0.0007], ["Ga", 0.6681, 0.3294, 0.9976], ["Ga", 0.8339, 0.6645, 0.0015], ["Ga", 0.8361, 0.165, 0.0003], ["N", 0.1699, 0.6657, 0.0135], ["N", 0.3358, 0.9982, 0.0142], ["N", 0.167, 0.1637, 0.0135], ["N", 0.3354, 0.4995, 0.0144], ["N", 0.5029, 0.8317, 0.0143], ["N", 0.5029, 0.3315, 0.0134], ["N", 0.6684, 0.6655, 0.0147], ["N", 0.8366, 0.998, 0.0133], ["N", 0.6686, 0.1639, 0.0135], ["N", 0.8337, 0.4976, 0.0138], ["N", 0.0002, 0.8317, 0.0143], ["N", 0.0005, 0.3309, 0.0151], ["Ga", 0.1675, 0.6667, 0.0562], ["Ga", 0.3341, 0.0003, 0.0563], ["Ga", 0.1666, 0.1657, 0.056], ["Ga", 0.3338, 0.5004, 0.0565], ["Ga", 0.5005, 0.8332, 0.0563], ["Ga", 0.5007, 0.3327, 0.0558], ["Ga", 0.6669, 0.6668, 0.0567], ["Ga", 0.8341, 0.9998, 0.0559], ["Ga", 0.667, 0.1667, 0.0559], ["Ga", 0.8326, 0.4991, 0.0562], ["Ga", 1.0, 0.8336, 0.0564], ["Ga", 0.9997, 0.3327, 0.0569], ["N", 0.0, 0.5, 0.0701], ["N", 0.1667, 0.8333, 0.0701], ["N", 0.0, 0.0, 0.0701], ["N", 0.1667, 0.3333, 0.0701], ["N", 0.3333, 0.6667, 0.0701], ["N", 0.3333, 0.1667, 0.0701], ["N", 0.5, 0.5, 0.0701], ["N", 0.6667, 0.8333, 0.0701], ["N", 0.5, 0.0, 0.0701], ["N", 0.6667, 0.3333, 0.0701], ["N", 0.8333, 0.6667, 0.0701], ["N", 0.8333, 0.1667, 0.0701], ["Ga", 0.0, 0.5, 0.1125], ["Ga", 0.1667, 0.8333, 0.1125], ["Ga", 0.0, 0.0, 0.1125], ["Ga", 0.1667, 0.3333, 0.1125], ["Ga", 0.3333, 0.6667, 0.1125], ["Ga", 0.3333, 0.1667, 0.1125], ["Ga", 0.5, 0.5, 0.1125], ["Ga", 0.6667, 0.8333, 0.1125], ["Ga", 0.5, 0.0, 0.1125], ["Ga", 0.6667, 0.3333, 0.1125], ["Ga", 0.8333, 0.6667, 0.1125], ["Ga", 0.8333, 0.1667, 0.1125], ["N", 0.1667, 0.6667, 0.1264], ["N", 0.3333, 1.0, 0.1264], ["N", 0.1667, 0.1667, 0.1264], ["N", 0.3333, 0.5, 0.1264], ["N", 0.5, 0.8333, 0.1264], ["N", 0.5, 0.3333, 0.1264], ["N", 0.6667, 0.6667, 0.1264], ["N", 0.8333, 1.0, 0.1264], ["N", 0.6667, 0.1667, 0.1264], ["N", 0.8333, 0.5, 0.1264], ["N", 0.0, 0.8333, 0.1264], ["N", 1.0, 0.3333, 0.1264], ["Ga", 0.1667, 0.6667, 0.1688], ["Ga", 0.3333, 1.0, 0.1688], ["Ga", 0.1667, 0.1667, 0.1688], ["Ga", 0.3333, 0.5, 0.1688], ["Ga", 0.5, 0.8333, 0.1688], ["Ga", 0.5, 0.3333, 0.1688], ["Ga", 0.6667, 0.6667, 0.1688], ["Ga", 0.8333, 1.0, 0.1688], ["Ga", 0.6667, 0.1667, 0.1688], ["Ga", 0.8333, 0.5, 0.1688], ["Ga", 0.0, 0.8333, 0.1688], ["Ga", 1.0, 0.3333, 0.1688], ["N", 0.0, 0.5, 0.1826], ["N", 0.1667, 0.8333, 0.1826], ["N", 0.0, 0.0, 0.1826], ["N", 0.1667, 0.3333, 0.1826], ["N", 0.3333, 0.6667, 0.1826], ["N", 0.3333, 0.1667, 0.1826], ["N", 0.5, 0.5, 0.1826], ["N", 0.6667, 0.8333, 0.1826], ["N", 0.5, 0.0, 0.1826], ["N", 0.6667, 0.3333, 0.1826], ["N", 0.8333, 0.6667, 0.1826], ["N", 0.8333, 0.1667, 0.1826], ["Ga", 0.0, 0.5, 0.225], ["Ga", 0.1667, 0.8333, 0.225], ["Ga", 0.0, 0.0, 0.225], ["Ga", 0.1667, 0.3333, 0.225], ["Ga", 0.3333, 0.6667, 0.225], ["Ga", 0.3333, 0.1667, 0.225], ["Ga", 0.5, 0.5, 0.225], ["Ga", 0.6667, 0.8333, 0.225], ["Ga", 0.5, 0.0, 0.225], ["Ga", 0.6667, 0.3333, 0.225], ["Ga", 0.8333, 0.6667, 0.225], ["Ga", 0.8333, 0.1667, 0.225], ["N", 0.1667, 0.6667, 0.2389], ["N", 0.3333, 1.0, 0.2389], ["N", 0.1667, 0.1667, 0.2389], ["N", 0.3333, 0.5, 0.2389], ["N", 0.5, 0.8333, 0.2389], ["N", 0.5, 0.3333, 0.2389], ["N", 0.6667, 0.6667, 0.2389], ["N", 0.8333, 1.0, 0.2389], ["N", 0.6667, 0.1667, 0.2389], ["N", 0.8333, 0.5, 0.2389], ["N", 0.0, 0.8333, 0.2389], ["N", 1.0, 0.3333, 0.2389], ["H", 0.3333, 1.0, 0.261], ["H", 0.1667, 0.1667, 0.261], ["H", 0.3333, 0.5, 0.261], ["H", 0.5, 0.8333, 0.261], ["H", 0.6667, 0.6667, 0.261], ["H", 0.6667, 0.1667, 0.261], ["H", 0.8333, 0.5, 0.261], ["H", 0.0, 0.8333, 0.261], ["H", 1.0, 0.3333, 0.261], ["O", 0.0087, 0.3621, 0.7448], ["Ta", 0.6675, 0.099, 0.7803], ["O", 0.0078, 0.6359, 0.7998], ["O", 0.3651, 0.6767, 0.96], ["O", 0.1559, 0.4722, 0.9131], ["Mg", 0.8283, 0.4861, 0.9373], ["O", 0.8442, 0.2575, 0.7975], ["Mg", 0.1814, 0.1773, 0.9422], ["O", 0.448, 0.1839, 0.7088], ["O", 0.5236, 0.6794, 0.9163], ["Mg", 0.9765, 0.8266, 0.6744], ["O", 0.8607, 0.1686, 0.9599], ["O", 0.1684, 0.3409, 0.9617], ["O", 0.7981, 0.0501, 0.7575], ["Mg", 0.9763, 0.2083, 0.7766], ["Mg", 0.8019, 0.1685, 0.7213], ["Mg", 0.8941, 0.3607, 0.8731], ["O", 0.03, 0.187, 0.9157], ["O", 0.9145, 0.5227, 0.8553], ["Mg", 0.3285, 0.3243, 0.7765], ["O", 0.9946, 0.6578, 0.9181], ["O", 0.9531, 0.8353, 0.7636], ["Ta", 0.3083, 0.8139, 0.6632], ["Ta", 0.0228, 0.8283, 0.933], ["O", 0.314, 0.3255, 0.9129], ["O", 0.8205, 0.8484, 0.7027], ["Mg", 0.337, 0.497, 0.9377], ["Ta", 0.539, 0.3387, 0.8181], ["Mg", 0.4898, 0.3202, 0.9025], ["O", 0.6661, 0.8159, 0.6472], ["Ta", 0.9812, 0.3219, 0.668], ["O", 0.1552, 0.8413, 0.9616], ["Ta", 0.9895, 0.5248, 0.7239], ["O", 0.4972, 0.9833, 0.96], ["Mg", 0.5661, 0.1546, 0.8659], ["O", 0.8592, 0.3499, 0.6957], ["O", 0.0074, 0.2073, 0.6985], ["O", 0.6536, 0.3615, 0.6494], ["O", 0.1556, 0.8136, 0.6471], ["O", 0.4696, 0.4827, 0.6472], ["O", 0.149, 0.3377, 0.6477], ["O", 0.6106, 0.48, 0.7013], ["O", 0.2918, 0.3403, 0.6969], ["O", 0.0193, 0.2918, 0.8608], ["O", 0.8318, 0.4703, 0.747], ["O", 0.1473, 0.9896, 0.6994], ["Ta", 0.0271, 0.6971, 0.8413], ["Ta", 0.0038, 0.3372, 0.9379], ["Mg", 0.8468, 0.4405, 0.7904], ["O", 0.3553, 0.8298, 0.9119], ["Ta", 0.6643, 0.6485, 0.9358], ["O", 0.6618, 0.5046, 0.9148], ["Ta", 0.3019, 0.0116, 0.7181], ["O", 0.8272, 0.6642, 0.9606], ["Mg", 0.3713, 0.0337, 0.8031], ["O", 0.9995, 0.125, 0.8126], ["O", 0.8404, 0.9911, 0.8653], ["O", 0.3188, 0.1697, 0.6492], ["O", 0.5351, 0.3181, 0.8583], ["O", 0.3278, 0.8647, 0.7026], ["O", 0.0056, 0.9868, 0.9575], ["O", 0.7106, 0.479, 0.8084], ["Mg", 0.4946, 0.8918, 0.8249], ["Mg", 0.8431, 0.9978, 0.9349], ["O", 0.3329, 0.192, 0.8051], ["O", 0.0045, 0.9878, 0.6496], ["Mg", 0.6273, 0.3365, 0.7317], ["O", 0.9521, 0.8034, 0.8518], ["O", 0.6652, 0.0016, 0.6992], ["O", 0.3196, 0.6614, 0.6479], ["O", 0.6846, 0.3218, 0.9589], ["Mg", 0.6596, 0.1638, 0.9337], ["O", 0.1596, 0.8966, 0.811], ["Ta", 0.5192, 0.5391, 0.731], ["O", 0.9848, 0.4744, 0.6458], ["Ta", 0.5031, 0.8344, 0.9338], ["O", 0.6944, 0.9936, 0.8155], ["O", 0.5158, 0.5246, 0.9614], ["O", 0.8475, 0.1757, 0.6465], ["Ta", 0.0882, 0.8004, 0.7742], ["O", 0.7486, 0.1919, 0.8575], ["O", 0.4916, 0.1374, 0.9065], ["Mg", 0.1393, 0.0714, 0.8236], ["O", 0.8302, 0.6635, 0.6493], ["O", 0.5786, 0.2016, 0.8027], ["O", 0.4468, 0.4571, 0.8095], ["O", 0.1803, 0.1512, 0.863], ["O", 0.3105, 0.4577, 0.8653], ["O", 0.9957, 0.4739, 0.9619], ["Mg", 0.6448, 0.5962, 0.6654], ["O", 0.6213, 0.6654, 0.8573], ["Mg", 0.3232, 0.4995, 0.6688], ["Ta", 0.1648, 0.3501, 0.725], ["O", 0.6421, 0.695, 0.7497], ["O", 0.8564, 0.3328, 0.9147], ["O", 0.421, 0.9964, 0.8454], ["O", 0.3253, 0.1525, 0.9603], ["Ta", 0.8548, 0.1162, 0.8388], ["O", 0.513, 0.6636, 0.6953], ["O", 0.1726, 0.9507, 0.9101], ["O", 0.1471, 0.2292, 0.7561], ["Mg", 0.8015, 0.805, 0.8717], ["O", 0.6598, 0.1853, 0.7457], ["O", 0.5057, 0.3901, 0.7542], ["O", 0.8384, 0.8128, 0.9155], ["O", 0.4807, 0.9518, 0.785], ["O", 0.4569, 0.9585, 0.646], ["O", 0.6642, 0.9876, 0.9185], ["Mg", 0.8363, 0.4955, 0.6664], ["O", 0.674, 0.8279, 0.9599], ["O", 0.2585, 0.9736, 0.7577], ["O", 0.4023, 0.6968, 0.8266], ["O", 0.1416, 0.4886, 0.6979], ["O", 0.3347, 0.4952, 0.7448], ["O", 0.9673, 0.6345, 0.6958], ["Mg", 0.475, 0.3103, 0.6714], ["Ta", 0.6676, 0.8488, 0.6867], ["Mg", 0.1536, 0.1501, 0.6704], ["O", 0.1159, 0.6842, 0.7466], ["Mg", 0.1668, 0.6546, 0.9044], ["O", 0.1775, 0.742, 0.8661], ["Ta", 0.4516, 0.5748, 0.8399], ["Mg", 0.3072, 0.9329, 0.88], ["Ta", 0.1659, 0.2846, 0.8822], ["Mg", 0.8128, 0.8767, 0.7482], ["Mg", 0.3482, 0.0137, 0.9389]]}, "structure_after_r2scan": {"lattice_angstrom": [[9.567, 5.524, 0.0], [-9.567, 5.524, 0.0], [0.0, 0.0, 46.163]], "sites_fractional": [["Ga", 0.9981, 0.4988, 0.6057], ["Ga", 0.1624, 0.8341, 0.6057], ["Ga", 0.9997, 0.9998, 0.6107], ["Ga", 0.1627, 0.3315, 0.6066], ["Ga", 0.3328, 0.665, 0.6056], ["Ga", 0.3307, 0.1679, 0.6099], ["Ga", 0.4948, 0.4944, 0.6077], ["Ga", 0.6678, 0.8328, 0.6067], ["Ga", 0.4969, 0.9997, 0.6061], ["Ga", 0.6632, 0.3368, 0.6106], ["Ga", 0.8329, 0.6673, 0.609], ["Ga", 0.8319, 0.1659, 0.6069], ["N", 0.1665, 0.6675, 0.5934], ["N", 0.3306, 0.0009, 0.5938], ["N", 0.1638, 0.1659, 0.5942], ["N", 0.3303, 0.4985, 0.5935], ["N", 0.5004, 0.8331, 0.5936], ["N", 0.4974, 0.3309, 0.5938], ["N", 0.6642, 0.6638, 0.5943], ["N", 0.8336, 0.9999, 0.5943], ["N", 0.6643, 0.1682, 0.5953], ["N", 0.8315, 0.5006, 0.5941], ["N", 0.9967, 0.8331, 0.594], ["N", 0.9977, 0.3322, 0.5926], ["Ga", 0.1664, 0.6667, 0.5511], ["Ga", 0.3329, 0.0012, 0.5516], ["Ga", 0.1663, 0.166, 0.5522], ["Ga", 0.3332, 0.4992, 0.5512], ["Ga", 0.5007, 0.8335, 0.5512], ["Ga", 0.4997, 0.3325, 0.5521], ["Ga", 0.6666, 0.6657, 0.5519], ["Ga", 0.8345, 0.0003, 0.5519], ["Ga", 0.6667, 0.1681, 0.5522], ["Ga", 0.8321, 0.5, 0.552], ["Ga", 0.9987, 0.8335, 0.5518], ["Ga", 0.0, 0.3331, 0.5509], ["N", 0.0, 0.5, 0.5377], ["N", 0.1667, 0.8333, 0.5377], ["N", 0.0, 0.0, 0.5377], ["N", 0.1667, 0.3333, 0.5377], ["N", 0.3333, 0.6667, 0.5377], ["N", 0.3333, 0.1667, 0.5377], ["N", 0.5, 0.5, 0.5377], ["N", 0.6667, 0.8333, 0.5377], ["N", 0.5, 0.0, 0.5377], ["N", 0.6667, 0.3333, 0.5377], ["N", 0.8333, 0.6667, 0.5377], ["N", 0.8333, 0.1667, 0.5377], ["Ga", 0.0, 0.5, 0.4953], ["Ga", 0.1667, 0.8333, 0.4953], ["Ga", 0.0, 0.0, 0.4953], ["Ga", 0.1667, 0.3333, 0.4953], ["Ga", 0.3333, 0.6667, 0.4953], ["Ga", 0.3333, 0.1667, 0.4953], ["Ga", 0.5, 0.5, 0.4953], ["Ga", 0.6667, 0.8333, 0.4953], ["Ga", 0.5, 0.0, 0.4953], ["Ga", 0.6667, 0.3333, 0.4953], ["Ga", 0.8333, 0.6667, 0.4953], ["Ga", 0.8333, 0.1667, 0.4953], ["N", 0.1667, 0.6667, 0.4814], ["N", 0.3333, 1.0, 0.4814], ["N", 0.1667, 0.1667, 0.4814], ["N", 0.3333, 0.5, 0.4814], ["N", 0.5, 0.8333, 0.4814], ["N", 0.5, 0.3333, 0.4814], ["N", 0.6667, 0.6667, 0.4814], ["N", 0.8333, 1.0, 0.4814], ["N", 0.6667, 0.1667, 0.4814], ["N", 0.8333, 0.5, 0.4814], ["N", 0.0, 0.8333, 0.4814], ["N", 1.0, 0.3333, 0.4814], ["Ga", 0.1667, 0.6667, 0.439], ["Ga", 0.3333, 1.0, 0.439], ["Ga", 0.1667, 0.1667, 0.439], ["Ga", 0.3333, 0.5, 0.439], ["Ga", 0.5, 0.8333, 0.439], ["Ga", 0.5, 0.3333, 0.439], ["Ga", 0.6667, 0.6667, 0.439], ["Ga", 0.8333, 1.0, 0.439], ["Ga", 0.6667, 0.1667, 0.439], ["Ga", 0.8333, 0.5, 0.439], ["Ga", 0.0, 0.8333, 0.439], ["Ga", 1.0, 0.3333, 0.439], ["N", 0.0, 0.5, 0.4251], ["N", 0.1667, 0.8333, 0.4251], ["N", 0.0, 0.0, 0.4251], ["N", 0.1667, 0.3333, 0.4251], ["N", 0.3333, 0.6667, 0.4251], ["N", 0.3333, 0.1667, 0.4251], ["N", 0.5, 0.5, 0.4251], ["N", 0.6667, 0.8333, 0.4251], ["N", 0.5, 0.0, 0.4251], ["N", 0.6667, 0.3333, 0.4251], ["N", 0.8333, 0.6667, 0.4251], ["N", 0.8333, 0.1667, 0.4251], ["Ga", 0.0, 0.5, 0.3827], ["Ga", 0.1667, 0.8333, 0.3827], ["Ga", 0.0, 0.0, 0.3827], ["Ga", 0.1667, 0.3333, 0.3827], ["Ga", 0.3333, 0.6667, 0.3827], ["Ga", 0.3333, 0.1667, 0.3827], ["Ga", 0.5, 0.5, 0.3827], ["Ga", 0.6667, 0.8333, 0.3827], ["Ga", 0.5, 0.0, 0.3827], ["Ga", 0.6667, 0.3333, 0.3827], ["Ga", 0.8333, 0.6667, 0.3827], ["Ga", 0.8333, 0.1667, 0.3827], ["N", 0.1667, 0.6667, 0.3689], ["N", 0.3333, 1.0, 0.3689], ["N", 0.1667, 0.1667, 0.3689], ["N", 0.3333, 0.5, 0.3689], ["N", 0.5, 0.8333, 0.3689], ["N", 0.5, 0.3333, 0.3689], ["N", 0.6667, 0.6667, 0.3689], ["N", 0.8333, 1.0, 0.3689], ["N", 0.6667, 0.1667, 0.3689], ["N", 0.8333, 0.5, 0.3689], ["N", 0.0, 0.8333, 0.3689], ["N", 1.0, 0.3333, 0.3689], ["H", 0.3333, 1.0, 0.3468], ["H", 0.1667, 0.1667, 0.3468], ["H", 0.3333, 0.5, 0.3468], ["H", 0.5, 0.8333, 0.3468], ["H", 0.6667, 0.6667, 0.3468], ["H", 0.6667, 0.1667, 0.3468], ["H", 0.8333, 0.5, 0.3468], ["H", 0.0, 0.8333, 0.3468], ["H", 1.0, 0.3333, 0.3468], ["Ga", 0.0015, 0.5003, 0.0017], ["Ga", 0.1677, 0.8349, 0.001], ["Ga", 0.0025, 0.9993, 0.9986], ["Ga", 0.1683, 0.3361, 0.0019], ["Ga", 0.3384, 0.6695, 0.9996], ["Ga", 0.3361, 0.1676, 0.9991], ["Ga", 0.5029, 0.5014, 0.0011], ["Ga", 0.6692, 0.8338, 0.0002], ["Ga", 0.5021, 0.9997, 0.0007], ["Ga", 0.6684, 0.332, 0.9975], ["Ga", 0.8339, 0.6672, 0.0012], ["Ga", 0.837, 0.1678, 1.0], ["N", 0.1703, 0.6682, 0.0134], ["N", 0.3359, 0.0006, 0.014], ["N", 0.1673, 0.1667, 0.0134], ["N", 0.3362, 0.5023, 0.0143], ["N", 0.5037, 0.8347, 0.0143], ["N", 0.5033, 0.3341, 0.0132], ["N", 0.6689, 0.6683, 0.0146], ["N", 0.8371, 0.0008, 0.0132], ["N", 0.6695, 0.1666, 0.0134], ["N", 0.8339, 0.5003, 0.0137], ["N", 0.0004, 0.8342, 0.0141], ["N", 0.0008, 0.3336, 0.015], ["Ga", 0.1676, 0.6671, 0.0561], ["Ga", 0.334, 0.0005, 0.0561], ["Ga", 0.1666, 0.1661, 0.0558], ["Ga", 0.3339, 0.5006, 0.0564], ["Ga", 0.5006, 0.8337, 0.0563], ["Ga", 0.5007, 0.3331, 0.0556], ["Ga", 0.667, 0.6671, 0.0565], ["Ga", 0.8342, 0.0002, 0.0558], ["Ga", 0.6672, 0.1671, 0.0557], ["Ga", 0.8326, 0.4995, 0.056], ["Ga", 0.9998, 0.8338, 0.0563], ["Ga", 0.9997, 0.3329, 0.0567], ["N", 0.0, 0.5, 0.0701], ["N", 0.1667, 0.8333, 0.0701], ["N", 0.0, 0.0, 0.0701], ["N", 0.1667, 0.3333, 0.0701], ["N", 0.3333, 0.6667, 0.0701], ["N", 0.3333, 0.1667, 0.0701], ["N", 0.5, 0.5, 0.0701], ["N", 0.6667, 0.8333, 0.0701], ["N", 0.5, 0.0, 0.0701], ["N", 0.6667, 0.3333, 0.0701], ["N", 0.8333, 0.6667, 0.0701], ["N", 0.8333, 0.1667, 0.0701], ["Ga", 0.0, 0.5, 0.1125], ["Ga", 0.1667, 0.8333, 0.1125], ["Ga", 0.0, 0.0, 0.1125], ["Ga", 0.1667, 0.3333, 0.1125], ["Ga", 0.3333, 0.6667, 0.1125], ["Ga", 0.3333, 0.1667, 0.1125], ["Ga", 0.5, 0.5, 0.1125], ["Ga", 0.6667, 0.8333, 0.1125], ["Ga", 0.5, 0.0, 0.1125], ["Ga", 0.6667, 0.3333, 0.1125], ["Ga", 0.8333, 0.6667, 0.1125], ["Ga", 0.8333, 0.1667, 0.1125], ["N", 0.1667, 0.6667, 0.1264], ["N", 0.3333, 1.0, 0.1264], ["N", 0.1667, 0.1667, 0.1264], ["N", 0.3333, 0.5, 0.1264], ["N", 0.5, 0.8333, 0.1264], ["N", 0.5, 0.3333, 0.1264], ["N", 0.6667, 0.6667, 0.1264], ["N", 0.8333, 1.0, 0.1264], ["N", 0.6667, 0.1667, 0.1264], ["N", 0.8333, 0.5, 0.1264], ["N", 0.0, 0.8333, 0.1264], ["N", 1.0, 0.3333, 0.1264], ["Ga", 0.1667, 0.6667, 0.1688], ["Ga", 0.3333, 1.0, 0.1688], ["Ga", 0.1667, 0.1667, 0.1688], ["Ga", 0.3333, 0.5, 0.1688], ["Ga", 0.5, 0.8333, 0.1688], ["Ga", 0.5, 0.3333, 0.1688], ["Ga", 0.6667, 0.6667, 0.1688], ["Ga", 0.8333, 1.0, 0.1688], ["Ga", 0.6667, 0.1667, 0.1688], ["Ga", 0.8333, 0.5, 0.1688], ["Ga", 0.0, 0.8333, 0.1688], ["Ga", 1.0, 0.3333, 0.1688], ["N", 0.0, 0.5, 0.1826], ["N", 0.1667, 0.8333, 0.1826], ["N", 0.0, 0.0, 0.1826], ["N", 0.1667, 0.3333, 0.1826], ["N", 0.3333, 0.6667, 0.1826], ["N", 0.3333, 0.1667, 0.1826], ["N", 0.5, 0.5, 0.1826], ["N", 0.6667, 0.8333, 0.1826], ["N", 0.5, 0.0, 0.1826], ["N", 0.6667, 0.3333, 0.1826], ["N", 0.8333, 0.6667, 0.1826], ["N", 0.8333, 0.1667, 0.1826], ["Ga", 0.0, 0.5, 0.225], ["Ga", 0.1667, 0.8333, 0.225], ["Ga", 0.0, 0.0, 0.225], ["Ga", 0.1667, 0.3333, 0.225], ["Ga", 0.3333, 0.6667, 0.225], ["Ga", 0.3333, 0.1667, 0.225], ["Ga", 0.5, 0.5, 0.225], ["Ga", 0.6667, 0.8333, 0.225], ["Ga", 0.5, 0.0, 0.225], ["Ga", 0.6667, 0.3333, 0.225], ["Ga", 0.8333, 0.6667, 0.225], ["Ga", 0.8333, 0.1667, 0.225], ["N", 0.1667, 0.6667, 0.2389], ["N", 0.3333, 1.0, 0.2389], ["N", 0.1667, 0.1667, 0.2389], ["N", 0.3333, 0.5, 0.2389], ["N", 0.5, 0.8333, 0.2389], ["N", 0.5, 0.3333, 0.2389], ["N", 0.6667, 0.6667, 0.2389], ["N", 0.8333, 1.0, 0.2389], ["N", 0.6667, 0.1667, 0.2389], ["N", 0.8333, 0.5, 0.2389], ["N", 0.0, 0.8333, 0.2389], ["N", 1.0, 0.3333, 0.2389], ["H", 0.3333, 1.0, 0.261], ["H", 0.1667, 0.1667, 0.261], ["H", 0.3333, 0.5, 0.261], ["H", 0.5, 0.8333, 0.261], ["H", 0.6667, 0.6667, 0.261], ["H", 0.6667, 0.1667, 0.261], ["H", 0.8333, 0.5, 0.261], ["H", 0.0, 0.8333, 0.261], ["H", 1.0, 0.3333, 0.261], ["O", 0.0299, 0.3886, 0.7448], ["Ta", 0.6814, 0.1185, 0.78], ["O", 0.0208, 0.6542, 0.7997], ["O", 0.367, 0.6834, 0.9601], ["O", 0.1567, 0.4815, 0.9129], ["Mg", 0.8284, 0.4928, 0.9373], ["O", 0.8568, 0.2775, 0.7971], ["Mg", 0.1817, 0.1844, 0.942], ["O", 0.4618, 0.1975, 0.7084], ["O", 0.523, 0.6853, 0.9163], ["Mg", 0.9888, 0.8343, 0.6744], ["O", 0.8622, 0.1741, 0.9595], ["O", 0.1689, 0.3482, 0.9617], ["O", 0.815, 0.0711, 0.7572], ["Mg", 0.9912, 0.2305, 0.7767], ["Mg", 0.8132, 0.1821, 0.721], ["Mg", 0.9, 0.3736, 0.8729], ["O", 0.0332, 0.1969, 0.9153], ["O", 0.9254, 0.537, 0.855], ["Mg", 0.3443, 0.3423, 0.776], ["O", 0.9951, 0.6651, 0.9178], ["O", 0.9708, 0.857, 0.7633], ["Ta", 0.313, 0.8158, 0.6636], ["Ta", 0.0235, 0.8355, 0.9327], ["O", 0.3165, 0.3351, 0.9133], ["O", 0.8388, 0.8679, 0.7025], ["Mg", 0.338, 0.505, 0.9377], ["Ta", 0.5525, 0.3587, 0.8179], ["Mg", 0.4901, 0.3273, 0.902], ["O", 0.6779, 0.8259, 0.6469], ["Ta", 0.9889, 0.3314, 0.668], ["O", 0.1551, 0.8465, 0.9614], ["Ta", 0.0025, 0.5419, 0.7243], ["O", 0.4982, 0.9897, 0.9601], ["Mg", 0.5747, 0.1685, 0.8655], ["O", 0.8715, 0.3653, 0.6961], ["O", 0.0127, 0.2212, 0.6995], ["O", 0.6621, 0.3675, 0.6493], ["O", 0.1636, 0.8203, 0.647], ["O", 0.4778, 0.4901, 0.6473], ["O", 0.1538, 0.344, 0.6472], ["O", 0.6244, 0.4939, 0.7014], ["O", 0.2947, 0.3434, 0.6958], ["O", 0.0272, 0.3074, 0.8605], ["O", 0.8447, 0.4885, 0.7469], ["O", 0.1622, 0.0017, 0.6992], ["Ta", 0.0352, 0.7121, 0.8411], ["Ta", 0.0043, 0.3442, 0.9375], ["Mg", 0.8577, 0.4598, 0.7906], ["O", 0.3571, 0.838, 0.9123], ["Ta", 0.6643, 0.6543, 0.9355], ["O", 0.662, 0.5105, 0.9145], ["Ta", 0.3171, 0.0244, 0.7177], ["O", 0.8268, 0.6694, 0.9604], ["Mg", 0.3854, 0.0525, 0.8032], ["O", 0.0111, 0.1439, 0.8126], ["O", 0.8508, 0.0064, 0.8657], ["O", 0.3285, 0.1787, 0.6487], ["O", 0.545, 0.3318, 0.858], ["O", 0.3401, 0.8758, 0.7025], ["O", 0.0055, 0.9926, 0.9574], ["O", 0.724, 0.5013, 0.8089], ["Mg", 0.5063, 0.906, 0.8242], ["Mg", 0.844, 0.0049, 0.9344], ["O", 0.3468, 0.2107, 0.8047], ["O", 0.0143, 0.9953, 0.6495], ["Mg", 0.6394, 0.3508, 0.7314], ["O", 0.956, 0.8143, 0.8515], ["O", 0.6762, 0.0154, 0.6991], ["O", 0.3273, 0.6658, 0.6474], ["O", 0.6841, 0.3268, 0.9587], ["Mg", 0.6591, 0.1699, 0.9333], ["O", 0.1726, 0.917, 0.811], ["Ta", 0.5415, 0.5605, 0.7314], ["O", 0.9905, 0.4823, 0.6456], ["Ta", 0.5043, 0.8407, 0.9339], ["O", 0.7074, 0.0101, 0.8148], ["O", 0.5166, 0.5307, 0.9613], ["O", 0.8552, 0.184, 0.6467], ["Ta", 0.1041, 0.8207, 0.7742], ["O", 0.7566, 0.2052, 0.8569], ["O", 0.4899, 0.1425, 0.9058], ["Mg", 0.1535, 0.0926, 0.8229], ["O", 0.8358, 0.6706, 0.6493], ["O", 0.5927, 0.2229, 0.8018], ["O", 0.4573, 0.4747, 0.8097], ["O", 0.191, 0.1686, 0.8626], ["O", 0.3173, 0.4737, 0.8657], ["O", 0.9944, 0.4787, 0.9619], ["Mg", 0.6513, 0.6113, 0.6656], ["O", 0.6247, 0.687, 0.857], ["Mg", 0.3272, 0.5028, 0.6679], ["Ta", 0.1795, 0.3671, 0.7243], ["O", 0.6612, 0.7169, 0.7502], ["O", 0.8559, 0.3395, 0.9144], ["O", 0.4328, 0.0107, 0.8449], ["O", 0.324, 0.1566, 0.9601], ["Ta", 0.8653, 0.1305, 0.8389], ["O", 0.5365, 0.6803, 0.6952], ["O", 0.173, 0.959, 0.9101], ["O", 0.162, 0.2504, 0.7563], ["Mg", 0.8073, 0.8182, 0.8713], ["O", 0.6732, 0.2013, 0.745], ["O", 0.5239, 0.4096, 0.7549], ["O", 0.8385, 0.8191, 0.9153], ["O", 0.4947, 0.9712, 0.7848], ["O", 0.4608, 0.9595, 0.646], ["O", 0.6643, 0.9939, 0.9183], ["Mg", 0.8432, 0.5045, 0.6669], ["O", 0.6747, 0.8341, 0.9598], ["O", 0.2746, 0.9908, 0.7575], ["O", 0.4031, 0.7096, 0.8255], ["O", 0.1571, 0.5025, 0.6966], ["O", 0.3538, 0.5136, 0.7425], ["O", 0.9819, 0.649, 0.6951], ["Mg", 0.4851, 0.3197, 0.671], ["Ta", 0.6864, 0.8674, 0.6863], ["Mg", 0.1643, 0.1564, 0.6705], ["O", 0.1293, 0.7028, 0.7463], ["Mg", 0.1692, 0.6659, 0.9036], ["O", 0.1862, 0.7605, 0.8659], ["Ta", 0.4558, 0.5915, 0.8398], ["Mg", 0.3188, 0.9497, 0.88], ["Ta", 0.1729, 0.299, 0.8821], ["Mg", 0.8318, 0.8988, 0.7481], ["Mg", 0.3467, 0.0172, 0.9391]]}, "definitions": "The barrier for holes is the channel's valence edge less the insulator's, and that for electrons is the insulator's conduction edge less the channel's. By our own rule, the glass's valence edge passes over one filled level for every 20 anions, which in oxides usually puts it 0.2 to 0.7 eV under the highest, and with nitrogen can put it further. Its conduction edge passes over up to as many empty levels that are spread over fewer than ten atoms.", "run_times": ["r²SCAN and HSE06 on the channel's crystal (4 atoms): 11 s on 16 vCPUs (Intel Xeon).", "melt, quench and vibrations of the glass with PET-MAD, 6 runs (117 atoms): 2,294 to 2,632 s each on 4 vCPUs (AMD EPYC).", "r²SCAN relaxation of the glass in the DFT code, 6 runs (117 atoms): 145 to 915 s each on 16 vCPUs (AMD EPYC, Intel Xeon).", "levels of the glass in the DFT code, once with HSE06 and twice with dielectric-dependent PBE0, 6 runs (117 atoms): 263 to 670 s each on 16 vCPUs (AMD EPYC, Intel Xeon).", "melt and quench of the insulator on the channel with PET-MAD, 10 runs (294 atoms): 1,460 to 2,778 s each on 16 vCPUs (AMD EPYC).", "r²SCAN relaxation of the stack in the DFT code, 10 runs (384 atoms): 321 to 833 s each on 16 vCPUs (AMD EPYC, Intel Xeon)."]}